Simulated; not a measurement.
{"formula": "TlCrS2", "space_group": "R3m", "property": "dielectric response", "method": {"name": "PBEsol+U (U = 2.8 eV on Cr) perturbation theory, at 0 K", "program": "dft", "known_error": "In our tests of PBEsol on magnetic insulators, nearly all with a U, the electronic permittivity was typically 17% above the measured one (17 crystals, whose mean errors ran from 5 to 40%), and the static one typically 15% off, mostly too high, and at worst by about 43% (19, many measured at room temperature)."}, "notes": ["The values leave out spin–orbit coupling.", "The remaining notes are on the crystal's structure and ground state.", "r²SCAN can choose the wrong magnetic order, or give one to a crystal that really has none."], "caution": "The crystal's structure or ground state is in some doubt; see the notes after the results.", "values": {"static_permittivity": null, "electronic_permittivity": null, "ionic_permittivity": null, "refractive_index": null, "principal_refractive_indices": null, "birefringence": null, "reflectance_below_the_gap": null, "electronic_polarisability_Å3_per_formula_unit": null, "static_permittivity_tensor": null, "electronic_permittivity_tensor": null, "born_charges_e": null, "infrared_active_frequencies_cm-1": null, "permittivity_that_each_adds": null, "other_optical_frequencies_cm-1": null, "highest_polar_longitudinal_frequency_cm-1": null}, "structure": {"cell": {"a": 3.598, "c": 22.183}, "sites": [["Tl", "3a", 0, 0, 0], ["Cr", "3a", 0, 0, 0.167], ["S", "3a", 0, 0, 0.5575], ["S", "3a", 0, 0, 0.7757]], "relaxed_in": "r²SCAN", "starting_structure": "a measured one from the Crystallography Open Database"}, "ground_state": {"method": "r²SCAN", "program": "dft", "energy_above_hull_meV_per_atom": 10, "magnetic_order": "ferromagnetic", "kind_of_order_is_decided_in_this_method": false}, "notes_on_the_results": {"notes": ["No permittivity is given. In r²SCAN the gap is under 0.3 eV, so the crystal was relaxed again in PBEsol+U, with a U of 2.8 eV on Cr. These results are for that crystal, and the structure that is given is the one from which it began. The new cell is 2.8% smaller. In PBEsol+U the crystal has no gap, so it screens a steady field completely.", "The remaining notes are on the crystal's structure and ground state.", "The magnetic order is undecided, since the lowest states are too close to rank with confidence.", "The gap depends on the order: in r²SCAN and on the same k-points, another state, with opposed spins and no net moment, has a gap that is 0.21 eV wider.", "Calculated moments can open a gap as narrow as this crystal's in one that is really a metal, as r²SCAN's do in TaSe₂, though a real gap may also be wider."]}, "run_times": {"this_property": ["r²SCAN+U+rVV10 single point, 8 runs (4 atoms, spin-polarised): from 6 s to 10 s (both of those: 100 k-points) on 4 vCPUs (AMD EPYC), summing to 64 s.", "r²SCAN+U+rVV10 search for the lowest filling of the orbitals, 2 runs (4 atoms, 32 k-points, spin-polarised, light settings): 6 s each on 4 vCPUs (AMD EPYC).", "r²SCAN+U+rVV10 relaxation (4 atoms, 256 k-points, spin-polarised, 6 steps): 19 s on 4 vCPUs (AMD EPYC).", "r²SCAN+U+rVV10 relaxation, 2 runs (4 atoms, spin-polarised, 3 steps): 11 s (512 k-points) and 23 s (2,700 k-points) on 16 vCPUs (AMD EPYC).", "PBEsol+U single point, 12 runs (4 atoms, spin-polarised): from 5 s to 10 s (both of those: 100 k-points) on 4 vCPUs (AMD EPYC), summing to 81 s.", "PBEsol+U search for the lowest filling of the orbitals, 2 runs (4 atoms, 32 k-points, spin-polarised, light settings): 3 s each on 4 vCPUs (AMD EPYC).", "PBEsol+U relaxation (4 atoms, 512 k-points, spin-polarised, 6 steps): 17 s on 4 vCPUs (AMD EPYC).", "PBEsol+U relaxation (4 atoms, 2,700 k-points, spin-polarised, 4 steps): 18 s on 16 vCPUs (AMD EPYC).", "PBEsol+U single point with band energies, 2 runs (4 atoms, 2,700 k-points, spin-polarised): 16 s (bands at 267 k-points) and 19 s (bands at 1,032 k-points) on 16 vCPUs (AMD EPYC).", "PBEsol+U single point with band energies, 2 runs (4 atoms, 2,700 k-points, spin-polarised): 28 s (bands at 19 k-points) and 29 s (bands at 11 k-points) on 4 vCPUs (AMD EPYC).", "Together these used 40 vCPU-minutes."]}}